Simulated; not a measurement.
{"step": "Co(acac)3* → Co(CH3C(O)CHC(CH2)O)(acac)2* + H*", "covered_by": "Co*, 32 in the cell, or 20.5 a nm²", "abbreviations": {"acac": "acetylacetonate, C5H7O2"}, "face": "CoSi(100)", "about": "Part of a network of reactions for the thermal atomic layer deposition of CoSi on itself. The slab was cut from the crystal at rev-vdW-DF2's lattice (a = 4.419 Å), and is 7.5 Å thick, with its lowest 50% of atoms held and Co and Si outermost. In rev-vdW-DF2 it had the lowest surface energy, by only 1 to 3%, of 29 endings of 6 low-index faces that aren't polar, each in its smallest cell, at chemical potentials midway between those of the film's equilibria with its two neighbouring solids. In rev-vdW-DF2's tests of this slab with Cl, CO and an adatom, a finer k-mesh than the energies' moved an energy of adsorption by up to 0.008 eV (0.5%), a wider cell (where the site was the same) by 0.005 eV (0.3%), and more held layers by 0.01 eV (0.7%), where the percentages are of those energies' mean size. The clean slab has no moment in rev-vdW-DF2, but r²SCAN+rVV10 has a magnetic state that is 20 meV an atom lower, which isn't used.", "method": "Plane-wave PAW DFT in our DFT code. rev-vdW-DF2 made the structures and vibrations, from starts that learned potentials proposed, and r²SCAN+rVV10, optB88-vdW and RPBE are single points on those structures. optB88-vdW is close kin to rev-vdW-DF2, so their agreement shows little. RPBE has no dispersion, so it binds large fragments too weakly, to the slab and to each other. A star marks what is adsorbed. Energies are electronic, with no zero-point energy unless they say so. PET-MAD ran with D3 dispersion. The slab is Co64Si64, with its lowest 64 atoms held, in a cell of 1.56 nm² by 30 Å, with a dipole correction. Its k-mesh is 2×2 shifted for structures and 2×2 shifted for energies, which are extrapolated from a Gaussian smearing of 0.2 eV. Each energy had a search for lower electronic states. rev-vdW-DF2's also tested for a magnet, and the other methods have spin only where it found one. In a bond or a structure the slab's atoms are marked (s) and the layer's (l), and z is from the slab's highest atom under the layer alone. Atoms count as bonded within 1.22 times the sum of their covalent radii plus 0.1 Å, and hollows of different stacking aren't told apart. Wavenumbers are with the slab held still, so by the reduced mass the stretch of a bond to one of its atoms is too low, by up to about half where that atom is much the lighter. The layer is held still too, so the stretch of a heavy atom's bond to one of its light atoms can be several times too low. The layer serves as the surface. Its atoms stay near their places in the lowest arrangement found in which all touch the slab, and none of the slab's moves by over about 1.8 Å. Each energy is taken against that layer alone. Whatever the equation names is added to the whole layer. Whether such a layer would form, or last at a process's temperature, isn't tested here. Each reactant and product is at its lowest found, in a cell of its own with the whole layer. But Co(acac)3* was sought by landing the free molecule, so a lower form may lie behind a barrier. A path may pass through such a form, and the values still count from the given one.", "the_layer_alone_in_rev-vdW-DF2": {"copies_by_their_bonds": {"Co to 1 Co and 1 Si": 16, "Co to 2 Co and 3 Si": 8, "Co to 3 Co and 2 Si": 8}, "contacts_of_bonding_length_between_copies": {"Co–Co": 96}}, "search": "The learned potential PET-MAD began 18 scans and 40 guesses with the bonds half made, and refined the lowest. DFT tried 2 of its lowest paths, and a lower one may exist. Moves between sites are taken to be faster than the step.", "known_errors": ["Against 15 barriers of small molecules on Ru, Rh, Ir and NiAl, derived from measurements (three are those of functionals that match molecular beams, one of them RPBE), the mean absolute error was 0.41 eV (46% of the mean size) in rev-vdW-DF2, 0.50 (55%) in r²SCAN+rVV10, 0.35 (39%) in optB88-vdW and 0.16 (18%) in RPBE. On average rev-vdW-DF2 put the 7 from the gas 0.56 eV (77%) too low, the 5 splittings on the surface 0.29 eV (31%) too low and the 3 recombinations 0.28 eV (22%) too high. In rev-vdW-DF2, 29 differences between them of over 0.2 eV (0.87 on average) were 58% off, and 86% had the right sign. So rev-vdW-DF2 missed our pass mark (0.2 eV and 25%, with differences under 50% off and 85% right in sign). RPBE met it. Trends between faces are barely tested. No measured case had a halogen, a precursor or a large ligand, or was on Mo or a silicide.", "In all 26 whole reactions that were checked against tabulated enthalpies (of metal halides, carbonyls and RuO₄), all four methods put the way from the gaseous precursor to the film too far uphill, by a mean 1.6 to 1.9 eV a molecule (47% to 57% of the mean size). Their spread doesn't show this error, and how it's shared among the steps is unknown.", "That check is of clean faces. Among spectators only two values were checked, water's binding among O on Ru and CO's barrier to burning among O on Rh (with 0.44 of a layer, against the measured 0.5), and the mean absolute error was 0.18 eV (20% of the mean size) in rev-vdW-DF2, 0.33 (37%) in r²SCAN+rVV10, 0.18 (21%) in optB88-vdW and 0.27 (30%) in RPBE. These are too few for a pass.", "A lower arrangement may exist. A fragment that is no step's reactant has seldom had such a start.", "Of 161 random states and tops on covered faces, a search twice as long from another seed found one lower by over 0.1 eV for 29 (18%), by 1.12 eV at most, and only a higher one for 25. It found one for 1 of the 2 that had none.", "In 14 random cases with no spin in the narrower cells, VASP's r²SCAN+rVV10 gave the saddles' heights over their two ends within 0.008 eV of this program's on average (1.0% of their mean size), and 0.04 eV at worst."], "outcome": "The top is a saddle that was converged on DFT's forces, with a negative curvature along its mode. DFT relaxations from its two sides gave the structures before and after it. Those could stop at 0.05 eV/Å, so either may be a shelf and no true minimum.", "top_above_the_reactants_eV": {"covered": {"rev-vdW-DF2": 0.09, "r²SCAN+rVV10": 0.08, "optB88-vdW": 0.12, "RPBE": 0.13, "range": "0.05 eV, 48% of their mean size (0.04 eV without RPBE)"}, "clean": {"rev-vdW-DF2": 0.73, "r²SCAN+rVV10": 0.72, "optB88-vdW": 0.82, "RPBE": 1.01}}, "top_above_the_free_molecule_eV": {"covered": {"rev-vdW-DF2": -2.7, "optB88-vdW": -2.69, "RPBE": 1.46, "signs": "differ, but only by RPBE's"}, "clean": {"rev-vdW-DF2": -1.43, "r²SCAN+rVV10": -1.83, "optB88-vdW": -1.5, "RPBE": 1.8}}, "rise_of_the_top_from_the_clean_face_eV": {"rev-vdW-DF2": -1.27, "optB88-vdW": -1.19, "RPBE": -0.34, "range": "0.93 eV, 100% of their mean size (0.08 eV without RPBE)", "signs": "agree"}, "rates": {"about": "By transition-state theory, at kT/h over the highest in free energy of the top and the two sides, with no tunnelling, diffusion or count of equivalent paths. Where two fragments meet, a constant is per site, and is to be multiplied by both coverages. The adsorbate's atoms vibrate harmonically on a rigid slab, with imaginary modes and those under 50 cm⁻¹ raised to that, which understates the entropy of what is loosely bound. They leave out the layer's own vibrations and the entropy of its arrangements. The products apart have no energy here, so no rise to them is counted.", "°C": [200, 300, 400], "forward": {"rev-vdW-DF2_zero_point_change_to_the_top_eV": -0.1, "rev-vdW-DF2_prefactor_over_the_top_at_300_°C_per_s": "6.1e+12", "log10_rate_constant_per_s": {"rev-vdW-DF2": [12.8, 12.8, 12.9], "r²SCAN+rVV10": [12.8, 12.9, 12.9], "optB88-vdW": [12.4, 12.6, 12.6], "RPBE": [12.4, 12.5, 12.6], "range": [0.4, 0.4, 0.3], "range_without_RPBE": [0.4, 0.3, 0.3]}}, "from_the_gas": {"about": "Of an ideal gas that is trapped at every collision, and then either leaves or takes this step, on 15 sites a nm².", "collisions_per_site_and_s_at_10_Pa": [4300.0, 3900.0, 3600.0], "log10_chance_per_collision": {"rev-vdW-DF2": [0.0, 0.0, 0.0], "r²SCAN+rVV10": [0.0, 0.0, 0.0], "optB88-vdW": [0.0, 0.0, 0.0], "RPBE": [-23.4, -21.0, -19.2], "range": [23.4, 21.0, 19.2], "range_without_RPBE": [0.0, 0.0, 0.0]}}}, "in_rev-vdW-DF2": {"apart": {"Co(acac)3*": "C to 1 Co (×4); O to 1 Co (×2); C to 2 Co (×2); O to 2 Co; H to 1 Co"}, "along_the_path": {"before": {"eV_against_the_top_on_the_structures_mesh": -0.09, "parting_C16–H19_Å": 1.2, "bonded": "C to 1 Co (×4); O to 1 Co (×2); C to 2 Co (×2); O to 2 Co; H to 1 Co"}, "top": {"eV_against_the_top_on_the_structures_mesh": 0.0, "parting_C16–H19_Å": 1.48, "bonded": "C to 1 Co (×4); O to 1 Co (×2); C to 2 Co (×2); O to 2 Co; H to 1 Co"}, "after": {"eV_against_the_top_on_the_structures_mesh": -0.27, "parting_C16–H19_Å": 2.2, "bonded": "C to 1 Co (×4); O to 1 Co (×2); C to 2 Co (×2); O to 2 Co; H to 3 Co"}}, "at_the_top": {"bonds_to_the_slab_Å": {"C6–Co(l)": [1.97], "O7–Co(l)": [1.95], "C8–Co(l)": [2.18, 2.2], "C10–Co(l)": [2.02], "O15–Co(l)": [2.05, 2.13], "C16–Co(l)": [2.04], "H19–Co(l)": [1.57], "C20–Co(l)": [2.03, 2.37], "O21–Co(l)": [2.11], "C22–Co(l)": [2.05]}, "own_bonds_Å": {"C2–C6": 1.51, "Co1–O7": 1.92, "C6–O7": 1.39, "C6–C8": 1.46, "C8–C10": 1.46, "C10–C11": 1.51, "Co1–O15": 1.97, "C10–O15": 1.42, "C16–C20": 1.46, "Co1–O21": 1.91, "C20–O21": 1.39, "C20–C22": 1.47, "C22–C24": 1.43, "C24–C25": 1.5, "Co1–O29": 1.9, "C24–O29": 1.27, "C30–C34": 1.51, "Co1–O35": 1.89, "C34–O35": 1.28, "C34–C36": 1.4, "C36–C38": 1.4, "C38–C39": 1.51, "Co1–O43": 1.89, "C38–O43": 1.28}, "bader_charge_e": -1.42, "bader_charges_e": {"Co1": 1.38, "C2": 0.04, "C6": 0.41, "O7": -1.02, "C8": -0.16, "C10": 0.36, "C11": 0.02, "O15": -1.03, "C16": -0.1, "C20": 0.41, "O21": -1.05, "C22": -0.16, "C24": 0.77, "C25": 0.01, "O29": -1.08, "C30": 0.02, "C34": 0.75, "O35": -1.07, "C36": -0.05, "C38": 0.75, "C39": 0.02, "O43": -1.08}, "work_function_eV": {"the_layer_alone": 5.01, "with_it": 3.66}, "moment_of_the_cell_μB": {"the_layer_alone": 54.99, "with_it": 51.59}, "wavenumbers_cm-1": "792i 50 60 66 69 83 90 98 101 104 111 117 123 160 169 181 187 194 203 209 225 231 235 236 246 266 272 287 302 306 333 348 353 374 376 397 406 419 431 437 447 451 492 495 521 539 553 566 588 624 634 652 656 675 691 759 761 779 803 835 843 861 925 926 935 941 977 989 991 999 1002 1004 1008 1011 1016 1020 1036 1059 1130 1133 1177 1192 1198 1204 1225 1270 1329 1340 1342 1345 1346 1356 1383 1394 1397 1401 1405 1411 1413 1420 1421 1423 1426 1427 1453 1470 1512 1549 1699 2903 2907 2942 2953 2954 2974 2983 2992 3004 3007 3008 3011 3019 3025 3031 3035 3050 3051 3076 3119", "structure_Å": "Co1 0.00 0.00 4.81; C2 -3.25 -2.19 4.89; H3 -2.96 -3.21 4.60; H4 -3.02 -2.06 5.96; H5 -4.33 -2.08 4.73; C6 -2.48 -1.18 4.08; O7 -1.11 -1.41 4.12; C8 -3.00 0.18 3.99; H9 -3.99 0.31 4.45; C10 -2.23 1.39 3.77; C11 -2.46 2.61 4.62; H12 -1.97 2.48 5.60; H13 -2.05 3.51 4.13; H14 -3.54 2.78 4.77; O15 -0.87 1.13 3.46; C16 3.34 -1.54 4.12; H17 2.75 -2.43 4.35; H18 4.17 -1.37 4.82; H19 4.18 -2.18 3.08; C20 2.57 -0.36 3.77; O21 1.23 -0.52 3.44; C22 2.97 0.99 4.17; H23 4.05 1.15 4.32; C24 2.13 1.85 4.96; C25 2.67 3.17 5.42; H26 2.72 3.18 6.52; H27 3.66 3.39 4.99; H28 1.97 3.97 5.11; O29 0.96 1.55 5.36; C30 1.56 -2.64 7.66; H31 1.49 -3.55 7.04; H32 1.30 -2.88 8.69; H33 2.60 -2.30 7.61; C34 0.65 -1.58 7.08; O35 0.97 -1.20 5.90; C36 -0.44 -1.10 7.81; H37 -0.60 -1.50 8.81; C38 -1.32 -0.13 7.32; C39 -2.46 0.37 8.18; H40 -2.33 1.45 8.36; H41 -2.51 -0.16 9.14; H42 -3.41 0.23 7.64; O43 -1.27 0.40 6.16; Co(l) -2.86 -1.01 2.16; Co(l) -0.46 -1.92 2.36; Co(l) -3.46 1.34 2.17; Co(l) -1.05 0.44 1.46; Co(l) 0.24 2.26 2.17; Co(l) 3.60 -1.05 2.16; Co(l) 2.78 1.38 2.17; Co(l) 1.21 -0.43 1.34"}}, "notes": ["Co(acac)3* is taken as it lands from the gas, with no full bond from its Co to the slab. A form with one may be much lower, and may be the one in which it lands on another face.", "In RPBE the reactant lies above the free molecule at this structure, so barriers and rates from that state mean little there."], "doubts": ["Some of these results are doubtful; see the notes after them."], "notes_on_the_results": {"doubts": ["Co(acac)3* has a moment, but r²SCAN+rVV10 would make the whole slab a magnet. So that method ran without spin, and its energy includes rev-vdW-DF2's change with spin, of -5.61 eV.", "Co(acac)3* has a moment in RPBE that differs from rev-vdW-DF2's by over 2 μB, so that energy may include the slab's own magnetism.", "The top has a moment, but r²SCAN+rVV10 would make the whole slab a magnet. So that method ran without spin, and its energy includes rev-vdW-DF2's change with spin, of -5.60 eV.", "The top has a moment in RPBE that differs from rev-vdW-DF2's by over 2 μB, so that energy may include the slab's own magnetism.", "The layer alone has a moment, but r²SCAN+rVV10 would make the whole slab a magnet. So that method ran without spin, and its energy includes rev-vdW-DF2's change with spin, of -6.51 eV."]}, "run_times": ["a search for a fragment's layers with the learned potential PET-MAD (165 atoms): 9,446 s on 16 vCPUs (AMD EPYC).", "anneals by molecular dynamics, and relaxations with a learned potential, and not DFT (160 atoms): 124 s on one shared H100.", "relaxations with a learned potential, and not DFT (160 atoms): 2 s on one shared H100.", "rev-vdW-DF2 relaxation of a slab in our DFT code, 4 runs (160 atoms): 483 to 549 s each on 16 vCPUs (AMD EPYC).", "rev-vdW-DF2 single point on a slab in our DFT code, with a search for lower electronic states, 6 runs (160 to 203 atoms): 92 to 1,118 s each on 16 vCPUs (AMD EPYC, Intel Xeon).", "a search for a fragment's poses with the learned potential PET-MAD (203 atoms): 4,504 s on 16 vCPUs (Intel Xeon).", "a search for a step's saddles with the learned potential PET-MAD (203 atoms): 3,161 s on 16 vCPUs (AMD EPYC).", "rev-vdW-DF2 search for a saddle and its ends in our DFT code, with the learned potential PET-MAD choosing the steps (203 atoms): 5,058 s on 16 vCPUs (AMD EPYC).", "r²SCAN+rVV10 single point on a slab in our DFT code, with a search for lower electronic states, 2 runs (160 to 203 atoms): 374 to 490 s each on 16 vCPUs (AMD EPYC).", "optB88-vdW single point on a slab in our DFT code, with a search for lower electronic states, 2 runs (160 to 203 atoms): 2,169 to 6,127 s each on 16 vCPUs (AMD EPYC, Intel Xeon).", "RPBE single point on a slab in our DFT code, with a search for lower electronic states, 2 runs (160 to 203 atoms): 1,068 to 1,743 s each on 16 vCPUs (AMD EPYC).", "rev-vdW-DF2 force constants of an adsorbate by finite differences in our DFT code, 8 runs (203 atoms): 2,119 to 10,542 s each on 16 vCPUs (AMD EPYC, Intel Xeon)."]}